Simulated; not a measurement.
{"formula": "Li9NS3", "space_group": "Pm-3m", "property": "infrared spectrum", "method": {"name": "r²SCAN, from the harmonic vibrations at Γ and the Born charges", "program": "dft", "known_error": "In our tests of r²SCAN on 200 measured infrared and Raman lines of 41 crystals, half of the frequencies were within 1.6% and nine in ten within 7%, soft ones worst, but no intensity was compared with a measurement."}, "notes": ["By symmetry, the optical modes are A1g + Eg + 2T2g, seen in Raman spectra alone; 5T1u, seen in infrared spectra alone; and A2u + Eu + T1g + 2T2u, seen in neither.", "Only a few kinds of bond are examined in naming a mode's motion, so it may also stretch others.", "The lines are at their harmonic, transverse frequencies. Stability away from Γ wasn't calculated. Intensities are areas, averaged over directions and for a mole of the formula as it's written. A relative one has the largest as 100, and is null where symmetry forbids the line. Only the main shares of the kinetic energy are given.", "The remaining notes are on the crystal's structure and ground state.", "The gap in r²SCAN is typically 20 to 30% too narrow, by our tests."], "structure": {"cell": {"a": 5.484}, "sites": [["Li", "1a", 0, 0, 0], ["Li", "8g", 0.2835, 0.2835, 0.2835], ["N", "1b", 0.5, 0.5, 0.5], ["S", "3d", 0.5, 0, 0]], "relaxed_in": "r²SCAN", "starting_structure": "a calculated one from the Materials Project"}, "values": {"infrared_active_lines": 5, "strongest_line_cm-1": 451, "its_intensity_km_per_mol": 2655, "total_intensity_km_per_mol": 5655, "highest_polar_longitudinal_frequency_cm-1": 559, "lines": [{"frequency_cm-1": 172, "symmetry": "T1u", "relative_intensity": 40, "raman_active": false, "kinetic_energy": "Li 50%, S 49%"}, {"frequency_cm-1": 184, "symmetry": "Eu", "relative_intensity": null, "raman_active": false, "kinetic_energy": "Li 100%"}, {"frequency_cm-1": 216, "symmetry": "T2u", "relative_intensity": null, "raman_active": false, "kinetic_energy": "S 99%"}, {"frequency_cm-1": 225, "symmetry": "T1g", "relative_intensity": null, "raman_active": false, "kinetic_energy": "Li 100%"}, {"frequency_cm-1": 266, "symmetry": "T1u", "relative_intensity": 7, "raman_active": false, "kinetic_energy": "Li 49%, S 47%"}, {"frequency_cm-1": 290, "symmetry": "T1u", "relative_intensity": 56, "raman_active": false, "kinetic_energy": "S 47%, Li 42%"}, {"frequency_cm-1": 296, "symmetry": "T2g", "relative_intensity": null, "raman_active": true, "kinetic_energy": "Li 100%"}, {"frequency_cm-1": 313, "symmetry": "A2u", "relative_intensity": null, "raman_active": false, "kinetic_energy": "Li 100%", "motion": "stretches Li–N"}, {"frequency_cm-1": 443, "symmetry": "T2u", "relative_intensity": null, "raman_active": false, "kinetic_energy": "Li 99%"}, {"frequency_cm-1": 451, "symmetry": "T1u", "relative_intensity": 100, "raman_active": false, "kinetic_energy": "N 69%, Li 30%", "motion": "stretches Li–N"}, {"frequency_cm-1": 451, "symmetry": "T2g", "relative_intensity": null, "raman_active": true, "kinetic_energy": "Li 100%"}, {"frequency_cm-1": 504, "symmetry": "T1u", "relative_intensity": 10, "raman_active": false, "kinetic_energy": "Li 93%", "motion": "stretches Li–N"}, {"frequency_cm-1": 566, "symmetry": "Eg", "relative_intensity": null, "raman_active": true, "kinetic_energy": "Li 100%"}, {"frequency_cm-1": 592, "symmetry": "A1g", "relative_intensity": null, "raman_active": true, "kinetic_energy": "Li 100%", "motion": "stretches Li–N"}]}, "ground_state": {"method": "r²SCAN", "program": "dft", "energy_above_hull_meV_per_atom": 6, "magnetic_order": "none"}, "notes_on_the_results": {"notes": ["The Born charges, as means over directions and each element's atoms, are 0.93 for Li, −2.38 for N and −2.01 for S. A flat surface's strongest phonon polariton, at which the permittivity is −1, lies at 539 cm⁻¹."]}, "run_times": {"this_property": ["r²SCAN DFPT Γ-point phonons, permittivity and Born charges with their ground state (13 atoms, 5×5×5 k-mesh, further k-points of its own for the field's response): 16 s on 16 vCPUs (AMD EPYC)."]}}